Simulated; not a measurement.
{"formula": "MoGa2", "space_group": "Cmcm", "property": "optical response and colour of a metal", "method": {"name": "r²SCAN", "program": "dft", "known_error": "In our tests on 21 metals, its reflectance near 633 nm missed the measured one by 4 percentage points in the median, but by 19 to 28 in copper, TiN and AuAl₂, and in an earlier test by 38 in VN."}, "notes": ["The spectrum is that of independent particles, without local fields or spin–orbit coupling. The free electrons' damping isn't calculated, but taken as 0.1 eV. The transitions between bands are smeared by 0.1 eV, and their lifetimes, which would smooth peaks and dips, are left out.", "A reflectance is a flat surface's at normal incidence, and the colour is that of its mirror reflection in daylight. They and ε are means over polarisations. The film is free-standing and has that mean ε, and the sunlight is AM1.5G. The sphere is far smaller than the wavelength, and a value for a range is a mean over photon energy. The dip is the lowest clear local minimum from 390 to 750 nm, and its place is only rough.", "The lowest plasmon is taken as the first energy at which ε₁ rises through zero with an ε₂ under 2, or under 5 if that zero is sharp. The strongest peak of energy loss can lie far higher. Over 8 eV ε₁ often grazes zero, so the plasmon can be many eV wide, and another zero could have counted. Its energy hasn't been tested against measurement."], "values": {"unscreened_plasma_energy_of_free_electrons_eV": 2.39, "least_unscreened_plasma_energy_over_polarisations_eV": 2.16, "polarisation_of_plasmon_and_onset": "along a", "lowest_plasmon_eV": 17.82, "interband_onset_eV": null, "reflectance_percent": {"450 nm": 48, "550 nm": 44, "633 nm": 43, "650 nm": 42}, "permittivity_at_633_nm": {"ε1": 15, "ε2": 13}, "dip_in_reflectance": {"wavelength_nm": 690, "reflectance_percent": 42}, "interband_ε2": {"0.5 eV": 13, "0.75 eV": 16, "1 eV": 19, "1.25 eV": 16, "1.5 eV": 14, "2 eV": 13, "3 eV": 18, "5 eV": 19}, "colour_CIELAB": {"L*": 72, "a*": 1, "b*": -4, "C*": 4}, "sunlight_absorbed_by_an_opaque_piece_percent": 55, "daylight_through_a_10_nm_film_percent": 27, "width_of_hyperbolic_range_eV": 0.0, "absorption_of_a_small_sphere_in_water_um2_per_um3": {"400 to 700 nm": 7.6, "700 to 1350 nm": 4.0}, "mean_interband_ε2_from_800_to_2500_nm": 16}, "structure": {"cell": {"a": 3.623, "b": 13.702, "c": 3.647}, "sites": [["Mo", "4c", 0, 0.0998, 0.25], ["Ga", "4c", 0, 0.4345, 0.25], ["Ga", "4c", 0, 0.7481, 0.25]], "relaxed_in": "r²SCAN", "starting_structure": "a calculated one from the Alexandria database"}, "ground_state": {"method": "r²SCAN", "program": "dft", "energy_above_hull_meV_per_atom": 0, "magnetic_order": "none"}, "notes_on_the_results": {"notes": ["The free electrons' plasma energy is 2.39 eV (2.7 along a, 2.2 along b and 2.2 along c). The plasmon is given for light polarised along a, where the crystal conducts best. That polarisation's ε₁ first rises through zero at 0.61 eV, but with an ε₂ of 9.8 that is too damped to count as a plasmon. The lowest zero that is sharp, or has little loss, is the plasmon at 17.82 eV.", "Up to 8 eV, the mean ε₂ of the transitions between bands has local peaks of 19 at 1.0 eV, 20 at 2.8 eV, 18 at 3.9 eV and 20 at 5.6 eV. For light polarised along a, the ε₂ of the transitions between bands is already over 1 at 0.3 eV, the lowest energy that is looked at, so no onset is given. A clear window, in which it stays under 1 just above the plasmon, is looked for only where the plasmon lies under 5 eV.", "At 633 nm, depending on the polarisation, it reflects 44% along a, 46% along b and 37% along c, a contrast of 9 points.", "The absorption of a small sphere of it in water has no strong, clear peak between 0.5 and 5 eV, but rises to 22 μm² per μm³ by 5 eV. The sphere's plasmon needs ε₁ near −3.5 and a small ε₂.", "From 4.98 eV to 5.76 eV, ε₁ is negative for one polarisation and positive for another, and that is the widest of several such stretches. But to count as hyperbolic it has to be larger in size than ε₂ in both, and no such range is 0.05 eV wide. Within that stretch it comes nearest at 5.60 eV, where ε is −5.4 + 17i along a, 8.3 + 25i along b and −2.4 + 18i along c."]}, "run_times": {"this_property": ["r²SCAN single point with independent-particle optics (6 atoms, 672 k-points, 336-point k-mesh for the optics, 80 bands, k·p interpolation between the k-points): 51 s on 4 vCPUs (AMD EPYC)."]}}